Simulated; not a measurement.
{"formula": "Sc2Hf3NbN6", "space_group": "C2/m", "property": "electric field gradients and quadrupole couplings", "method": {"name": "r²SCAN", "program": "dft", "known_error": "In our tests on 74 crystals, 83 quadrupole couplings of various elements lay typically 10% from the measured ones, and within 25% four times in five, though small ones can be far off."}, "notes": ["Spin–orbit coupling is left out, which can move the gradients at and beside Hf. In our tests it moved some heavy elements' by next to nothing, and Bi's in Bi₂Se₃ by over half."], "caution": "Some of these results are doubtful; see the notes after them.", "values": {"sites": null}, "structure": {"cell": {"a": 5.511, "b": 9.563, "c": 5.486, "beta": 109.64}, "sites": [["Sc", "4g", 0, 0.1664, 0], ["Hf", "2c", 0, 0, 0.5], ["Hf", "4h", 0, 0.333, 0.5], ["Nb", "2b", 0, 0.5, 0], ["N", "4i", 0.2465, 0, 0.2593], ["N", "8j", 0.2459, 0.1696, 0.7465]], "relaxed_in": "r²SCAN", "starting_structure": "a calculated one from the Alexandria database"}, "ground_state": {"method": "r²SCAN", "program": "dft", "energy_above_hull_meV_per_atom": 36, "magnetic_order": "none"}, "notes_on_the_results": {"notes": ["The gradients are for atoms at rest. Vzz is the tensor's principal value of largest size, in 10²¹ V/m², and η its asymmetry. C_Q is the size of eQVzz/h, for ⁹³Nb, which has spin 9/2 and Q = −320 mb (Stone, IAEA, INDC(NDS)-0833, 2021). A site's number counts its element's sites in the structure's order. None is given as a value, since a gradient at Nb didn't settle.", "The gradient at Nb didn't settle, since its Vzz of about +0.37 changes by 0.12 on a coarser mesh of k-points.", "Vzz at other sites: Sc −0.36, Hf1 −5.78 (with η = 0.87, so of unsure sign), Hf2 +2.77, N1 +0.76, N2 +0.79.", "At another element's site that isn't called unsure, a coarser mesh of k-points may change the gradient by up to a quarter, or by 0.04 × 10²¹ V/m² where it is small."]}, "run_times": {"this_property": ["r²SCAN single point with electric field gradients, 2 runs (12 atoms): 14 s (9×9×9 k-mesh) and 24 s (1,470 k-points) on 16 vCPUs (AMD EPYC)."]}}